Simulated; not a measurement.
{"formula": "YSiSe3", "space_group": "P2_1/c", "property": "electronic permittivity and Born charges", "method": {"name": "HSE06 perturbation theory, with the ions held, on the structure from r²SCAN", "program": "dft", "known_error": "In our tests of HSE06 on 19 crystals without moments, the electronic permittivity was typically 2% from the measured one, and at worst 35% too low."}, "notes": ["The indices and the reflectance, at normal incidence, hold well below the gap and above the vibrations, and the polarisability is by Clausius and Mossotti's relation. A single permittivity is a mean over directions, and the single index and the reflectance follow from the mean electronic permittivity. The principal indices are listed lowest first, and the birefringence is their spread.", "Tensors have x along a and y in the plane of a and b, and a Born tensor is that of the atom at its site's listed position, with a row for each direction of the field. An element's sites are numbered in the structure's order.", "The structure's stability wasn't tested in HSE06.", "The remaining notes are on the crystal's structure and ground state.", "The gap in r²SCAN is typically 20 to 30% too narrow, by our tests."], "caution": "Some of these results are doubtful; see the notes after them.", "values": {"electronic_permittivity": 7.03, "refractive_index": 2.65, "principal_refractive_indices": [2.626, 2.664, 2.664], "birefringence": 0.038, "reflectance_below_the_gap": 0.205, "electronic_polarisability_Å3_per_formula_unit": 19.5, "electronic_permittivity_tensor": [[6.91, 0, -0.06], [0, 7.09, 0], [-0.06, 0, 7.08]], "born_charges_e": [{"site": "Y", "mean": 4.0, "tensor": [[4.06, -0.14, -0.17], [-0.01, 4.19, -0.08], [0.21, -0.7, 3.76]]}, {"site": "Si", "mean": 1.92, "tensor": [[1.98, -0.46, -0.02], [-0.62, 1.88, -0.51], [-0.4, -0.16, 1.91]]}, {"site": "Se1", "mean": -2.02, "tensor": [[-1.78, 0.08, 0.53], [0.1, -2.36, -0.34], [0.58, -0.25, -1.91]]}, {"site": "Se2", "mean": -1.9, "tensor": [[-1.94, 0.45, 0.06], [0.32, -1.56, 0.07], [-0.02, -0.12, -2.2]]}, {"site": "Se3", "mean": -2.0, "tensor": [[-2.31, 0.48, -0.39], [0.66, -2.15, -0.5], [-0.37, -0.47, -1.54]]}]}, "structure": {"cell": {"a": 6.759, "b": 7.465, "c": 11.584, "beta": 122.96}, "sites": [["Y", "4e", 0.2043, 0.1239, 0.2512], ["Si", "4e", 0.1421, 0.6029, 0.0637], ["Se", "4e", 0.0806, 0.1747, 0.9275], ["Se", "4e", 0.2777, 0.6933, 0.9328], ["Se", "4e", 0.4171, 0.0267, 0.7646]], "relaxed_in": "r²SCAN", "starting_structure": "a calculated one from the Alexandria database"}, "ground_state": {"method": "r²SCAN", "program": "dft", "energy_above_hull_meV_per_atom": 28, "magnetic_order": "none"}, "notes_on_the_results": {"notes": ["Those differ slightly, which adds to the error of any difference between the runs, and can by itself fail a check.", "The field's k-mesh was a little too coarse. So HSE06's response is corrected by two thirds of the change that r²SCAN shows from that mesh to a converged one, since HSE06's electronic permittivity changed by about that share in our tests. Uncorrected, the mean electronic permittivity is 6.85."]}, "run_times": {"this_property": ["HSE06 single point (20 atoms, 12 k-points): 24 s on 16 vCPUs (Intel Xeon).", "HSE06 DFPT permittivity and Born charges with their ground state (20 atoms, 12 k-points): 19 min on 32 vCPUs (Intel Xeon).", "r²SCAN DFPT permittivity and Born charges with their ground state (20 atoms, 12 k-points): 2.3 min on 16 vCPUs (Intel Xeon).", "r²SCAN DFPT permittivity and Born charges with their ground state (20 atoms, 36 k-points, further k-points of its own for the field's response): 48 s on 16 vCPUs (AMD EPYC).", "Together these used 11 vCPU-hours."]}}